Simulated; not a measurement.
{"material": "amorphous SiO₂/largely crystalline HfO₂ with an oxide layer of 75% Sn and 25% C", "family": "dipole layers between amorphous silica and largely crystalline hafnia", "design": {"dopant": "C", "codopant": "Sn", "share": 75}, "added_cations_1e14_per_cm2": {"C": 1.81, "Sn": 5.44}, "method": "Learned potentials made this structure. NEP89 quenched the two films, and PET-MAD relaxed them, and then, with every mass set to 25 u, melted the middle of the stack at 5000 K, held it at 3200 K for 4.5 ps, cooled it to 1400 K in 9 ps and then to 100 K, and relaxed it. r²SCAN at 500 eV (PAW, Γ point, dipole correction) then relaxed it for up to 12 steps, towards 0.12 eV/Å. Atoms tagged 0 stayed where the potentials put them, and those tagged 2 moved as one body. The undoped stacks' and crystalline oxides' values were calculated beforehand in the DFT code, with the same PAW files. A threshold shift is the vacuum step of a blank, which is the same stack with a layer of HfO₂, less this stack's. In trials with C alone, no chain of bonds joined the silica to the hafnia in 12 of 16 cells. The shift of such a cell is that of two separate faces with the oxide between them, and not of a bonded gate stack. About half of the carbon was free CO₂.", "check_against_measurements": "This method missed its check: for six elements, differences between mean shifts were 0.32 V off, where 0.25 was allowed and predicting no change gives 0.44. That supports a large change's direction, and not its size. The other quantities are unchecked. No measured shift was compared for C. No measured shift was compared for Sn.", "limits": "There is no silicon channel, gate metal or fixed charge, and the layer was put at the interface by hand. The potentials have no explicit long-range electrostatics. PET-MAD's energies favour large dipoles more than r²SCAN's do, so it probably exaggerates differences between layers. The slab's free faces can set its gap. The melt's height is fixed by an assumed volume for each oxide, which the added thickness mostly repeats.", "note": "This is one small glass. Its step scatters from glass to glass by 0.6 to 1.2 V, depending on the layer, so only the mean of many is a prediction. A state's shares are as the DFT code divides it among the atoms, and another division would give other shares.", "zero_of_the_shifts": "The blank only adds HfO₂ to HfO₂, which should shift nothing, yet its vacuum step lies 0.26 ± 0.05 V from that of the stack with no layer, for an unknown cause. So the zero of these shifts is unsure by about that much, and those from the blank were mostly more negative than the measured ones. This layer's mean shift is negative from the blank and positive from the stack with no layer, so the calculation doesn't show which way it moves a threshold.", "threshold_shift_of_all_cells_V": {"mean": -0.036, "standard_error": 0.083, "cells": 109, "mean_from_the_stack_with_no_layer": 0.243}, "r2SCAN": {"vacuum_step_hafnia_less_silica_eV": -0.811, "slab_gap_eV": 2.75, "highest_filled_state_shares": {"Si": 0.0, "O": 0.95, "Hf": 0.05, "Sn": 0.0, "C": 0.0}, "lowest_empty_state_shares": {"Si": 0.03, "O": 0.57, "Hf": 0.03, "Sn": 0.36, "C": 0.01}, "threshold_shift_V": -0.967, "largest_force_left_eV_per_angstrom": 0.067, "dopants": {"C": {"effective_coordination_number": 2.96, "oxygen_bond_angstrom": 1.28, "share_of_its_oxygens_on_Si": 0.0, "share_of_its_oxygens_on_Hf": 0.17}, "Sn": {"effective_coordination_number": 4.51, "oxygen_bond_angstrom": 1.985, "share_of_its_oxygens_on_Si": 0.46, "share_of_its_oxygens_on_Hf": 0.29}}, "Si_O_Si_bridges": 43, "oxygens_on_one_Si": 10, "O_O_bonds": 0}, "structure_from_the_learned_potentials": {"cell_angstrom": [10.5, 10.5, 30.0], "elements": "Si O O Si O O O O O O O O O O Si O O O O Si O Si O Si O O O Si O O Si O Si Si O O O O O Si O O Si Si Si Si Si O O O O O O Si Si O O O Si Si Si Si O O O O O O Si Si O O O O O Hf O O Hf Hf O O O Hf Hf O Hf O Hf O O Hf O O O O O O O O O O Hf Hf O Hf O Hf Hf Hf O O Hf O O O O O O O O Hf O O O O O O Hf O O Hf O Hf Hf O Hf O Hf Hf Hf O O O O O Sn O C O O Sn O O O Sn Sn O O O O O C O Sn O Sn O", "tags": "011000001100101101111111010100100110011011101011111001101100001100000110122221121212221222111222221221211121111121112211121121211222111122212122111111111111111111111111", "positions_angstrom": [[5.218, 5.362, 8.196], [2.07, 6.206, 14.781], [8.288, 5.102, 9.983], [4.324, 3.213, 6.308], [1.137, 1.319, 6.123], [6.629, 0.207, 6.326], [0.399, 10.289, 8.278], [4.559, 6.758, 7.638], [0.617, 4.823, 9.643], [2.77, 1.733, 12.646], [2.836, 3.386, 5.666], [2.194, 7.564, 6.853], [1.121, 8.685, 10.144], [7.838, 1.337, 8.443], [0.854, 3.24, 9.316], [9.826, 6.914, 10.192], [4.456, 1.588, 6.436], [9.028, 9.219, 9.959], [4.935, 7.804, 12.942], [7.691, 0.126, 14.524], [5.618, 5.411, 9.776], [4.54, 9.686, 9.618], [3.941, 0.081, 10.824], [9.102, 2.172, 12.565], [0.028, 6.51, 5.705], [6.825, 9.633, 13.57], [10.154, 7.907, 7.858], [1.237, 8.423, 11.753], [5.563, 3.87, 5.432], [4.366, 4.037, 7.73], [1.631, 2.814, 12.236], [4.326, 9.26, 6.485], [7.028, 4.199, 6.133], [9.695, 5.548, 9.339], [10.182, 8.504, 12.266], [3.38, 8.829, 8.85], [7.637, 2.713, 6.342], [5.609, 8.565, 10.127], [4.336, 10.374, 13.441], [1.472, 2.885, 6.402], [10.317, 5.821, 13.337], [7.788, 7.604, 11.827], [5.294, 9.125, 13.816], [0.607, 7.782, 6.535], [1.423, 5.811, 13.309], [0.201, 0.11, 6.656], [9.113, 8.064, 11.129], [6.475, 5.263, 11.984], [0.2, 2.285, 12.796], [8.399, 1.313, 13.716], [2.056, 9.646, 12.405], [1.792, 2.91, 7.994], [9.182, 0.542, 6.345], [6.914, 4.563, 10.573], [8.364, 2.135, 9.722], [9.522, 5.233, 7.755], [6.996, 3.016, 10.147], [1.62, 2.687, 10.611], [10.381, 8.952, 9.091], [7.81, 1.194, 6.841], [5.103, 0.162, 6.878], [3.623, 8.076, 7.424], [9.8, 2.726, 9.178], [8.756, 1.454, 11.139], [5.194, 0.178, 8.485], [0.514, 9.245, 5.821], [6.644, 5.122, 7.428], [0.252, 3.848, 5.929], [9.777, 5.136, 6.167], [3.254, 0.228, 12.297], [1.949, 4.322, 12.798], [8.309, 4.967, 5.446], [5.396, 4.194, 19.077], [5.415, 8.352, 22.744], [5.417, 5.633, 22.559], [1.919, 6.888, 24.141], [1.918, 5.634, 22.559], [5.33, 9.546, 18.914], [8.917, 5.874, 20.446], [5.413, 1.632, 24.133], [7.154, 9.712, 20.857], [3.664, 0.339, 24.497], [3.67, 9.718, 20.875], [7.164, 9.47, 23.03], [0.166, 4.225, 23.047], [1.913, 3.107, 22.751], [3.604, 8.422, 19.165], [7.162, 2.779, 24.567], [8.912, 1.632, 24.135], [8.915, 3.11, 22.754], [5.753, 5.378, 16.473], [3.495, 3.204, 19.019], [5.477, 7.068, 18.704], [7.164, 8.034, 24.563], [1.909, 0.384, 22.546], [8.919, 5.638, 22.566], [8.912, 0.385, 22.546], [1.917, 8.354, 22.743], [6.07, 1.562, 18.616], [0.163, 2.779, 24.568], [5.414, 0.381, 22.545], [3.916, 2.641, 17.067], [3.665, 4.222, 23.04], [1.919, 0.587, 20.392], [0.162, 1.723, 20.716], [5.382, 5.729, 20.409], [3.667, 8.036, 24.562], [1.867, 5.797, 20.434], [7.272, 3.199, 19.311], [0.135, 3.153, 19.205], [7.108, 6.964, 20.646], [8.929, 7.219, 18.887], [5.416, 6.886, 24.142], [3.602, 4.476, 20.881], [7.163, 1.774, 20.776], [3.813, 1.709, 20.362], [7.162, 0.338, 24.502], [3.669, 5.591, 24.514], [3.473, 7.506, 17.115], [8.904, 9.7, 18.944], [1.93, 4.488, 18.883], [3.666, 9.47, 23.026], [7.167, 4.492, 20.922], [8.041, 6.697, 14.89], [7.166, 5.591, 24.52], [1.92, 9.602, 18.958], [8.916, 8.357, 22.752], [0.166, 9.727, 20.86], [8.925, 0.624, 20.422], [5.416, 3.106, 22.748], [0.173, 5.592, 24.523], [1.912, 1.632, 24.134], [8.928, 1.998, 18.9], [5.477, 0.515, 20.39], [7.214, 8.401, 19.225], [0.173, 7.028, 20.714], [0.167, 9.472, 23.028], [0.161, 0.337, 24.503], [8.918, 6.889, 24.148], [0.092, 8.448, 19.222], [7.165, 4.224, 23.045], [1.65, 7.052, 18.705], [3.663, 2.78, 24.563], [0.17, 8.035, 24.562], [8.888, 4.482, 18.998], [0.219, 3.356, 17.079], [5.612, 1.828, 16.749], [10.454, 5.516, 16.512], [10.229, 4.233, 16.34], [0.19, 4.469, 20.864], [6.588, 0.747, 15.55], [5.946, 7.149, 11.436], [6.859, 3.502, 16.808], [7.213, 8.188, 17.091], [8.48, 3.678, 12.552], [8.896, 8.031, 16.024], [8.619, 5.061, 13.948], [5.046, 8.749, 15.353], [3.624, 6.972, 20.518], [1.813, 1.96, 18.89], [1.865, 6.987, 12.229], [0.184, 8.182, 16.853], [6.483, 4.452, 15.975], [9.443, 3.877, 15.388], [1.634, 6.758, 16.65], [8.859, 9.818, 15.275], [5.43, 7.354, 16.65], [6.757, 4.352, 14.756]]}, "structure_after_r2SCAN": {"cell_angstrom": [10.5, 10.5, 30.0], "elements": "Si O O Si O O O O O O O O O O Si O O O O Si O Si O Si O O O Si O O Si O Si Si O O O O O Si O O Si Si Si Si Si O O O O O O Si Si O O O Si Si Si Si O O O O O O Si Si O O O O O Hf O O Hf Hf O O O Hf Hf O Hf O Hf O O Hf O O O O O O O O O O Hf Hf O Hf O Hf Hf Hf O O Hf O O O O O O O O Hf O O O O O O Hf O O Hf O Hf Hf O Hf O Hf Hf Hf O O O O O Sn O C O O Sn O O O Sn Sn O O O O O C O Sn O Sn O", "tags": "011000001100101101111111010100100110011011101011111001101100001100000110122221121212221222111222221221211121111121112211121121211222111122212122111111111111111111111111", "positions_angstrom": [[5.218, 5.362, 8.196], [1.717, 5.925, 14.668], [8.318, 4.98, 9.966], [4.324, 3.213, 6.308], [1.137, 1.319, 6.123], [6.629, 0.207, 6.326], [0.399, 10.289, 8.278], [4.559, 6.758, 7.638], [0.635, 4.758, 9.651], [2.684, 1.568, 12.643], [2.836, 3.386, 5.666], [2.194, 7.564, 6.853], [1.099, 8.612, 10.132], [7.838, 1.337, 8.443], [0.836, 3.173, 9.317], [9.793, 6.845, 10.184], [4.456, 1.588, 6.436], [9.01, 9.168, 9.926], [4.708, 7.658, 12.707], [7.516, -0.199, 14.456], [5.651, 5.388, 9.794], [4.567, 9.656, 9.609], [3.969, -0.02, 10.868], [8.994, 1.862, 12.528], [0.028, 6.51, 5.705], [6.643, 9.282, 13.53], [10.154, 7.907, 7.858], [1.165, 8.285, 11.736], [5.563, 3.87, 5.432], [4.366, 4.037, 7.73], [1.493, 2.586, 12.21], [4.326, 9.26, 6.485], [7.028, 4.199, 6.133], [9.711, 5.482, 9.343], [10.119, 8.447, 12.241], [3.38, 8.829, 8.85], [7.637, 2.713, 6.342], [5.652, 8.519, 10.032], [4.234, 10.201, 13.504], [1.472, 2.885, 6.402], [10.013, 5.599, 13.134], [7.73, 7.57, 11.757], [5.093, 8.844, 13.761], [0.607, 7.782, 6.535], [1.12, 5.592, 13.178], [0.201, 0.11, 6.656], [9.071, 8.008, 11.086], [6.605, 5.209, 12.0], [0.093, 1.982, 12.765], [8.273, 0.931, 13.61], [2.045, 9.458, 12.389], [1.792, 2.91, 7.994], [9.182, 0.542, 6.345], [6.956, 4.472, 10.585], [8.35, 2.072, 9.736], [9.522, 5.233, 7.755], [6.964, 2.938, 10.14], [1.546, 2.505, 10.585], [10.381, 8.952, 9.091], [7.81, 1.194, 6.841], [5.103, 0.162, 6.878], [3.623, 8.076, 7.424], [9.774, 2.696, 9.201], [8.704, 1.224, 11.056], [5.194, 0.178, 8.485], [0.514, 9.245, 5.821], [6.644, 5.122, 7.428], [0.252, 3.848, 5.929], [9.777, 5.136, 6.167], [3.209, 0.071, 12.309], [1.707, 4.116, 12.718], [8.309, 4.967, 5.446], [4.971, 3.56, 18.904], [4.983, 7.675, 22.583], [4.984, 4.956, 22.398], [1.486, 6.211, 23.98], [1.485, 4.957, 22.398], [4.912, 8.906, 18.772], [8.494, 5.206, 20.29], [4.981, 0.955, 23.972], [6.731, 9.061, 20.7], [3.231, -0.338, 24.336], [3.249, 9.073, 20.726], [6.732, 8.793, 22.869], [-0.267, 3.548, 22.886], [1.48, 2.43, 22.59], [3.182, 7.797, 19.048], [6.729, 2.102, 24.406], [8.48, 0.955, 23.974], [8.482, 2.434, 22.593], [5.137, 4.921, 16.054], [3.058, 2.557, 18.851], [5.082, 6.421, 18.526], [6.732, 7.357, 24.402], [1.476, -0.293, 22.385], [8.487, 4.961, 22.404], [8.479, -0.292, 22.385], [1.485, 7.677, 22.582], [5.604, 0.973, 18.402], [-0.27, 2.102, 24.407], [4.981, -0.296, 22.384], [3.437, 2.046, 16.872], [3.232, 3.545, 22.878], [1.49, -0.049, 20.238], [-0.27, 1.074, 20.533], [4.958, 5.075, 20.248], [3.234, 7.359, 24.401], [1.452, 5.127, 20.28], [6.84, 2.545, 19.165], [-0.302, 2.503, 19.007], [6.672, 6.295, 20.508], [8.503, 6.572, 18.758], [4.983, 6.209, 23.981], [3.168, 3.8, 20.71], [6.721, 1.114, 20.606], [3.381, 1.053, 20.188], [6.729, -0.339, 24.341], [3.236, 4.914, 24.353], [3.072, 7.094, 16.953], [8.493, 9.048, 18.786], [1.508, 3.847, 18.706], [3.234, 8.794, 22.865], [6.741, 3.823, 20.764], [7.71, 6.39, 14.748], [6.734, 4.914, 24.359], [1.493, 8.965, 18.84], [8.484, 7.68, 22.591], [-0.273, 9.076, 20.717], [8.502, -0.031, 20.262], [4.983, 2.429, 22.587], [-0.259, 4.914, 24.362], [1.479, 0.955, 23.973], [8.487, 1.344, 18.737], [5.047, -0.124, 20.225], [6.795, 7.746, 19.109], [-0.236, 6.354, 20.563], [-0.266, 8.795, 22.867], [-0.272, -0.34, 24.342], [8.486, 6.212, 23.987], [-0.325, 7.796, 19.107], [6.732, 3.548, 22.884], [1.288, 6.432, 18.573], [3.23, 2.103, 24.402], [-0.262, 7.358, 24.4], [8.443, 3.835, 18.829], [-0.291, 2.775, 16.871], [5.173, 1.354, 16.538], [10.168, 4.979, 16.423], [9.852, 3.735, 16.152], [-0.238, 3.797, 20.685], [6.415, 0.428, 15.464], [5.927, 7.079, 11.335], [6.302, 3.085, 16.504], [6.803, 7.681, 16.981], [8.344, 3.344, 12.443], [8.507, 7.674, 15.965], [8.293, 4.817, 13.739], [4.769, 8.313, 15.229], [3.218, 6.307, 20.365], [1.382, 1.317, 18.719], [1.66, 6.79, 12.168], [-0.209, 7.654, 16.798], [5.998, 4.041, 15.659], [9.109, 3.521, 15.129], [1.257, 6.269, 16.542], [8.633, 9.466, 15.257], [5.017, 6.867, 16.509], [6.451, 4.023, 14.496]]}, "run_times": ["melt and quench of 2 cells with the learned potential PET-MAD, 64 runs (168 atoms): 2,251 to 5,944 s each on 4 vCPUs (AMD EPYC, Intel Xeon).", "r²SCAN relaxation, 119 runs (168 atoms): 182 to 920 s each on 16 vCPUs (AMD EPYC, Intel Xeon).", "HSE06 single point, 4 runs (168 atoms): 528 to 928 s each on 16 vCPUs (AMD EPYC, Intel Xeon)."]}